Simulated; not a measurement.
{"formula": "NaPdIO6", "space_group": "P-31c", "property": "effective masses", "method": {"name": "r²SCAN without spin–orbit coupling or phonons, as the bare bands' conductivity masses, averaged over each edge's carriers at 300 K", "program": "The DFT code and BoltzTraP2 26.3.1"}, "notes": ["A carrier's mass is the harmonic mean over directions.", "The distance to the next band is the least at one k-point, among the states within 0.1 eV of the edge.", "Spin–orbit coupling on its heavy atoms can change the masses markedly.", "Coordinates of k are in the reciprocal axes of the conventional cell.", "The remaining notes are on the crystal's structure and ground state.", "In our tests on compounds of Rh, Ir, Pd, Pt or Au with oxygen or a halogen, the gap in r²SCAN was typically 30 to 50% narrower than HSE06's, which may itself be too wide."], "caution": "Some of these results are doubtful; see the notes after them.", "values": {"electron_mass_mₑ": 5.0, "electron_masses_by_direction_mₑ": {"in the ab plane": 3.5, "along c": 35}, "electron_density_of_states_mass_mₑ": 13, "effective_density_of_conduction_states_at_300_K_per_cm3": 1.2e+21, "conduction_bottom_at": "near k = (0.33, 0.29, 0.25)", "distance_to_the_next_conduction_band_eV": 0.0, "hole_mass_mₑ": 5.8, "hole_masses_by_direction_mₑ": {"in the ab plane": 5.6, "along c": 6.2}, "hole_density_of_states_mass_mₑ": 12, "effective_density_of_valence_states_at_300_K_per_cm3": 9.9e+20, "valence_top_at": "near k = (0.56, −0.27, 0.34)", "distance_to_the_next_valence_band_eV": 0.0}, "structure": {"cell": {"a": 5.13, "c": 10.242}, "sites": [["Na", "2b", 0, 0, 0], ["Pd", "2c", "1/3", "2/3", 0.25], ["I", "2d", "2/3", "1/3", 0.25], ["O", "12i", 0.015, 0.3743, 0.646]], "relaxed_in": "r²SCAN", "starting_structure": "a calculated one from the Alexandria database"}, "ground_state": {"method": "r²SCAN", "program": "dft", "energy_above_hull_meV_per_atom": 0, "magnetic_order": "none"}, "notes_on_the_results": {"on_the_method": {"known_error": "We have no test on bands as narrow as its electrons' and holes', whose masses depend strongly on the functional, and whose real carriers often hop as small polarons."}}, "run_times": {"this_property": ["r²SCAN single point with band energies, 3 runs (18 atoms, 48 k-points): from 11 s (bands at 2 k-points) to 21 s (bands at 35 k-points) on 4 vCPUs (Intel Xeon), summing to 45 s.", "r²SCAN single point with band energies, 3 runs (18 atoms, 48 k-points): from 16 s (bands at 166 k-points) to 31 s (bands at 320 k-points) on 16 vCPUs (Intel Xeon), summing to 77 s.", "BoltzTraP2, band interpolation and Boltzmann transport (18 atoms, 8 bands, 180 irreducible k-points): 5 s on 4 vCPUs (AMD EPYC).", "Together these used 24 vCPU-minutes."]}}